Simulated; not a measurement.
{"formula": "W4Co2C", "space_group": "Fd-3m", "property": "phonon-limited electrical resistivity", "method": {"name": "An attempt at harmonic phonons and their coupling to the electrons by linear response in r²SCAN, without spin–orbit coupling, and then at the Boltzmann equation, whose result our own script scales to the converged plasma energy", "program": "dft", "known_error": "In our tests it gave 0.35 to 1.6 times the measured resistivities of 37 compounds, and typically 0.85 times."}, "notes": ["Spin–orbit coupling is left out, which may matter with W.", "The remaining notes are on the crystal's structure and ground state.", "r²SCAN puts the magnetic metals Cr, Fe and Co too low in energy beside many of their compounds, so one that has been made can seem unstable, most of all where that element is among its competing phases.", "r²SCAN can give a metal moments that are too large, or that the real one lacks, and can choose the wrong order."], "caution": "Some of these results are doubtful; see the notes after them.", "structure": {"origin_choice": 2, "cell": {"a": 11.253}, "sites": [["W", "16c", 0, 0, 0], ["W", "48f", 0.4347, 0.125, 0.125], ["Co", "32e", 0.206, 0.206, 0.206], ["C", "16d", 0.5, 0.5, 0.5]], "relaxed_in": "r²SCAN", "starting_structure": "a calculated one from the Materials Project"}, "values": {"resistivity_300K_microohm_cm": null}, "ground_state": {"method": "r²SCAN", "program": "dft", "energy_above_hull_meV_per_atom": 50, "magnetic_order": "ferromagnetic"}, "notes_on_the_results": {"notes": ["No value is given. The ground state has moments, which a run in PBEsol didn't keep, and this calculation is of the crystal without them.", "The run's numbers follow all the same. They may be far off.", "The DFT code relaxed the crystal again in r²SCAN, where its volume is 0.5% smaller. Linear response gave its harmonic phonons and their coupling to the electrons, on a mesh that stands for a supercell 11 Å wide. The electrons' smearing of 0.4 eV, with which the phonons were calculated, can hide a weak charge-density wave. For the sums over the Fermi surface, the phonons and their coupling were interpolated onto a much denser mesh.", "By the Boltzmann equation, phonons give a perfect crystal 150 μΩ cm at 300 K.", "Carriers, in r²SCAN: a plasma energy of 2.02 eV, 0.83 states per eV per atom at the Fermi level, and a root mean square speed of 0.15 × 10⁶ m/s. The density of states is averaged over much less than 0.1 eV, and a mean over that range differs from it.", "Scattering: λ = 0.60, and λ_tr = 0.65 with each collision counted by how much it turns the current. Half of λ_tr comes from phonons under 15.8 meV. The lifetime, by Drude's formula, is 7.96 fs.", "In μΩ cm, the resistivity is 1207 λ_tr over the square of the plasma energy in eV, times 0.94 for how fully 300 K excites the phonons, and times 0.83 for the rest: the current favours the states that scatter least, and the bands change within kT of the Fermi level. With only the temperature and the phonons' excitation changed, as in Ziman's formula, it rises by 0.371% per K at 300 K, and falls to 22.6 μΩ cm at 77 K, where that formula errs high. Half of the resistivity at 77 K comes from phonons under 13.9 meV.", "The mean free path, weighted by the current, is 1.67 nm. That is so short that a real crystal's resistivity would begin to saturate, below this value. A square wire 8 nm wide along an edge of the cubic cell would have 173 μΩ cm, if its walls scatter every electron diffusely. Wires in other directions may differ: in our two tests on cubic metals, they gave up to 7% more in NiAl, and about twice as much in ReO₃.", "By Drude's formula, the resistivity is scaled from the plasma energy on the Fermi surface's mesh to the converged one. The mean free path isn't scaled, and its change with the mesh isn't given. With an eighth of the points on the mesh for the Fermi surface, the resistivity comes out 1% lower, and the wire's differs by 1%. The density of states on the mesh for the Fermi surface is 7% above the converged one, so λ is probably about as much too high. The figure that is given for the states at the Fermi level is the converged one, and not the mesh's. There were 2 runs, in which the phonons' mesh, the k-points and the Fermi surface's mesh stood for supercells of the following widths. At 11, 34 and 90 Å, the Fermi surface wasn't well resolved, and λ was 0.59. The run at 11, 34 and 135 Å gave this result. The phonons' own mesh wasn't refined. At q = (0.5, 0.5, 0.5) in the reciprocal axes of the cell that is given, where a distortion would double the primitive cell, the phonons are merely interpolated, so an instability there could be missed."]}, "run_times": {"this_property": ["r²SCAN single point (28 atoms, 3×3×3 k-mesh): 9 s on 4 vCPUs (AMD EPYC).", "r²SCAN single point (28 atoms, 7×7×7 k-mesh): 13 s on 16 vCPUs (AMD EPYC).", "r²SCAN relaxation (28 atoms, 5×5×5 k-mesh, 6 steps): 15 s on 16 vCPUs (AMD EPYC).", "r²SCAN DFPT electron–phonon coupling with its ground state, Boltzmann resistivity and Eliashberg equations, 2 runs (28 atoms, 108 k-points, 4-point q-mesh): 76 min (2,048-point fine k- and q-mesh) and 2.7 h (6,912-point fine k- and q-mesh) on 60 vCPUs (Intel Xeon).", "Together these used 238 vCPU-hours."]}}